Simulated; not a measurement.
{"formula": "Ca(BH4)2", "space_group": "Fddd", "property": "elastic stiffness", "method": {"name": "r²SCAN, from the stresses under small strains with the atoms relaxed, at 0 K", "program": "dft", "known_error": "In our tests of r²SCAN on semiconductors and insulators without moments, the bulk modulus was typically 6% from the measured one (167 crystals), and the shear modulus 4%, mostly too high (57)."}, "notes": ["The remaining notes are on the crystal's structure and ground state.", "The gap in r²SCAN is typically 20 to 30% too narrow, by our tests."], "caution": "Some of these results are doubtful; see the notes after them.", "values": {"bulk_modulus_GPa": null, "shear_modulus_GPa": null, "young_modulus_GPa": null, "poisson_ratio": null, "elastically_stable": null, "elastic_constants_GPa": null, "density_g_per_cm3": 1.11}, "measured": ["Measured on Ca(BH4)2 (phase not stated): density 1.069 g/cm³."], "structure": {"origin_choice": 2, "cell": {"a": 7.356, "b": 8.741, "c": 12.969}, "sites": [["Ca", "8a", 0.125, 0.125, 0.125], ["B", "16g", 0.125, 0.125, 0.3487], ["H", "32h", 0.0118, 0.3779, 0.5449], ["H", "32h", 0.1109, 0.0125, 0.4031]], "relaxed_in": "r²SCAN", "starting_structure": "a calculated one from the Materials Project"}, "ground_state": {"method": "r²SCAN", "program": "dft", "energy_above_hull_meV_per_atom": 0, "magnetic_order": "none"}, "notes_on_the_results": {"notes": ["A strain of about 1% moves atoms by up to 0.35 Å, too far for the stresses to be taken as linear in it, so there are no reliable elastic constants. The crystal is very soft along that motion, or unstable. Atoms of the site H2, counting that element's sites in the structure's order, move furthest, one of them roughly along [11−1], under the strain ε₂ = −1%, ε₅ = +1.5% (x along a and y in the plane of a and b).", "A linear fit to the stresses all the same gives, in GPa, C₁₁ = 35.1, C₁₂ = 23.5, C₁₃ = 9.3, C₂₂ = 32.5, C₂₃ = 2.7, C₃₃ = 32.9, C₄₄ = 11.6, C₅₅ = −2.6, C₆₆ = 25.9 (atoms relaxed under strains of about 1%, x along a and y in the plane of a and b). By those the crystal would be mechanically unstable. These numbers may be far off, and don't count as results."]}, "run_times": {"this_property": ["r²SCAN relaxation in a fixed cell for the elastic constants, 6 runs (22 atoms, 96 k-points): from 7 s (4 steps) to 13 s (7 steps) on 16 vCPUs (AMD EPYC), summing to 60 s."]}}